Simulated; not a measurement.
{"formula": "Hf4CoP", "space_group": "P4/mcc", "property": "relaxed structure and formation energy", "method": {"name": "r²SCAN", "program": "dft", "known_error": "On alloys and other crystals with few anions or none in our tests, it missed measured formation enthalpies by 0.05 eV per atom and volumes by 1.5% on average. Its competing phases and elements may have used one too. Put on one zero, their energies agreed within 0.13 meV per atom in nine of ten, but about one magnetic run in fifty ended in another state."}, "notes": ["A learned potential took the relaxation's first steps, and DFT finished it. No distortion of lower symmetry was looked for, except any that an order of spins or orbitals brings, so the crystal may be unstable against one.", "The values with spin–orbit coupling rest on a further run, with no atom moved. All the others leave it out.", "The hull is built from a list of measured and predicted phases of these elements, in the same method. Most of those were relaxed by a learned potential and then loosely by DFT, which in a few left the potential's cell as it was.", "In our tests the cohesive energies of 22 transition metals missed by 0.4 eV per atom on average, and a compound carries its elements' errors in proportion.", "The states at the Fermi level are averaged over about 0.1 eV.", "The formation energy is relative to hcp Hf, ferromagnetic fcc Co (lower in r²SCAN than its usual form) and black P (measured enthalpies usually start from red P or else from white P, which lies higher).", "Our list of phases has no other structure of this formula, so none was compared.", "r²SCAN puts the magnetic metals Cr, Fe and Co too low in energy beside many of their compounds, so one that has been made can seem unstable, most of all where that element is among its competing phases. In our tests, the formation energies of CoSb, Co₂P, Zr₂Co, HfCo₂, FeGe, FeSi and Cr₃Si lay about 0.1 to 0.2 eV per atom above measured ones, but those of Pt's alloys with Cr or Fe (CrPt₃, FePt, FePt₃ and Fe₃Pt) lay about as far below."], "values": {"formation_energy_eV_per_atom": -0.609, "energy_above_hull_meV_per_atom": 101, "cohesive_energy_eV_per_atom": 6.2, "band_gap_eV": 0.0, "states_at_fermi_level_per_eV_per_atom": 0.86, "unenhanced_sommerfeld_coefficient_mJ_per_K2_per_mol_of_atoms": 2.04, "density_g_per_cm3": 12.49, "volume_Å3_per_atom": 17.81, "magnetic_order": "none", "formation_energy_with_spin_orbit_eV_per_atom": -0.615, "band_gap_with_spin_orbit_eV": 0.0, "states_at_fermi_level_with_spin_orbit_per_eV_per_atom": 0.8, "dimensions_of_bonding": 3, "is_polar": false, "nearest_neighbours_Å": {"Hf–Co": 2.67, "P–P": 2.68}, "neighbours": {"Hf": "2 Co at 2.67 Å, 2 P at 2.76 Å and 11 Hf at 2.93 to 3.44 Å", "Co": "8 Hf at 2.67 Å and 2 Co at 2.68 Å", "P": "2 P at 2.68 Å and 8 Hf at 2.76 Å"}, "lowest_mixture_of_other_formulas": [{"formula": "Hf3P", "space_group": "P4_2/n", "share_of_atoms": 0.667, "formation_energy_eV_per_atom": -0.86, "structure_is_from": "the Materials Project"}, {"formula": "HfCo", "space_group": "Pm-3m", "share_of_atoms": 0.333, "formation_energy_eV_per_atom": -0.412, "structure_is_from": "the Materials Project"}], "energy_above_that_mixture_meV_per_atom": 101}, "structure": {"cell": {"a": 6.318, "c": 5.356}, "sites": [["Hf", "8m", 0.1577, 0.3296, 0], ["Co", "2a", 0, 0, 0.25], ["P", "2c", 0.5, 0.5, 0.25]], "relaxed_in": "r²SCAN", "before_relaxation": {"source": "a calculated one from the Materials Project", "space_group": "P4/mcc", "cell": {"a": 6.357, "c": 5.334}, "sites": [["Hf", "8m", 0.1571, 0.331, 0], ["Co", "2a", 0, 0, 0.25], ["P", "2c", 0.5, 0.5, 0.25]]}}, "notes_on_the_results": {"notes": ["The relaxed crystal is itself among the listed phases, one from the Materials Project, and the Materials Project or the COD lists a sample in its space group.", "No lower state came from starting with parallel or opposed spins."]}, "run_times": {"relaxation_and_ground_state": ["r²SCAN single point, 7 runs (12 atoms): from 19 s (144 k-points, light settings) to 84 s (144 k-points, spin-polarised, light settings) on 4 vCPUs (AMD EPYC), summing to 5.4 min.", "r²SCAN single point, 4 runs (24 atoms, 72 k-points, spin-polarised, light settings): 23 to 37 s each on 16 vCPUs (AMD EPYC), summing to 2.0 min.", "r²SCAN relaxation, 2 runs (12 atoms): 13 s (384 k-points, 4 steps) and 14 s (180 k-points, 5 steps) on 16 vCPUs (AMD EPYC).", "r²SCAN single point with band energies (12 atoms, 200 k-points, bands at 123 k-points): 17 s on 16 vCPUs (AMD EPYC).", "r²SCAN single point with density of states (12 atoms, 108 k-points, 864-point k-mesh for the density of states): 11 s on 16 vCPUs (AMD EPYC).", "r²SCAN+SOC single point with density of states (12 atoms, 108 k-points, 864-point k-mesh for the density of states): 47 s on 16 vCPUs (AMD EPYC).", "Together these used 80 vCPU-minutes."]}}